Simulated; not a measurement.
{"formula": "LaY2Rh", "space_group": "Pnma", "property": "electric field gradients and quadrupole couplings", "method": {"name": "r²SCAN", "program": "dft", "known_error": "These runs use the DFT code's usual PAW data, as the ground state did."}, "notes": ["The gradients are for atoms at rest. Vzz is the tensor's principal value of largest size. A coupling is the size of eQVzz/h, for the isotope's tabulated quadrupole moment Q (Stone, IAEA, INDC(NDS)-0833, 2021).", "The gradients are those of the magnetic state, whose order, uneven filling of the orbitals or slight distortion can give a site a gradient or an asymmetry that the structure's symmetry forbids. Where it makes a site's atoms differ, the largest is given. An NQR line leaves out the hyperfine field of that order, which would split it."], "caution": "Some of these results are doubtful; see the notes after them.", "values": {"sites": {"La": {"Vzz_1e21_V_per_m2": -7.96, "asymmetry": 0.96, "Vzz_axis": "at 81° to its shortest bond (to Rh)", "isotope": "139La", "quadrupole_coupling_size_MHz": 39.6, "highest_NQR_line_MHz": 7.65}, "Y": {"Vzz_1e21_V_per_m2": -5.02, "asymmetry": 0.86}, "Rh": {"Vzz_1e21_V_per_m2": 14.5, "asymmetry": 0.4}}}, "structure": {"cell": {"a": 7.213, "b": 9.745, "c": 6.555}, "sites": [["La", "4c", 0.0495, 0.25, 0.1349], ["Y", "8d", 0.1679, 0.067, 0.6725], ["Rh", "4c", 0.3736, 0.25, 0.9438]], "relaxed_in": "r²SCAN", "starting_structure": "a calculated one from the Alexandria database"}, "ground_state": {"method": "r²SCAN", "program": "dft", "energy_above_hull_meV_per_atom": null, "magnetic_order": "ferromagnetic"}, "notes_on_the_results": {"notes": ["At Y and Rh, a coarser mesh of k-points may change the gradient by up to a quarter, or by 0.04 × 10²¹ V/m² where it is small.", "Where the asymmetry is near 1, Vzz's sign and axis say little.", "The remaining notes are on the crystal's structure and ground state.", "DFT often gives a metal weak moments that the real one lacks, so this one's may not be real.", "We don't give the energy above the hull, which is in doubt."]}, "run_times": {"this_property": ["r²SCAN single point with electric field gradients (16 atoms, 420 k-points, spin-polarised): 2.5 min on 16 vCPUs (Intel Xeon).", "r²SCAN single point with electric field gradients on a coarser k-mesh as a check (16 atoms, 200 k-points, spin-polarised): 2.8 min on 16 vCPUs (Intel Xeon).", "Together these used 83 vCPU-minutes."]}}